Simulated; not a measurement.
{"formula": "SrCrIrP2", "space_group": "I-4m2", "property": "altermagnetism and spin splitting", "method": {"name": "r²SCAN", "program": "dft", "known_error": "Its classing of a given order agreed with a second analysis for all 137 antiferromagnets in our tests, so it is as sure as the calculated order and structure."}, "notes": ["The values leave out spin–orbit coupling.", "The remaining notes are on the crystal's structure and ground state.", "r²SCAN can give a metal moments that are too large, or that the real one lacks, and can choose the wrong order."], "structure": {"cell": {"a": 3.945, "c": 11.939}, "sites": [["Sr", "2a", 0, 0, 0], ["Cr", "2c", 0, 0.5, 0.25], ["Ir", "2d", 0, 0.5, 0.75], ["P", "4e", 0, 0, 0.3575]], "relaxed_in": "r²SCAN", "starting_structure": "a calculated one from the Alexandria database"}, "values": {"is_altermagnet": false, "largest_spin_moment_within_a_sphere_μB": 2.42}, "ground_state": {"method": "r²SCAN", "program": "dft", "energy_above_hull_meV_per_atom": 0, "magnetic_order": "antiferromagnetic"}, "notes_on_the_results": {"notes": ["In the calculated order, spins are parallel out to 5.58 Å, and opposed in all of the Cr–Cr pairs at 6.59 Å and in none at 7.89 Å. The real crystal's pattern can be another.", "It isn't an altermagnet, since a translation takes one spin's atoms to the other's, which makes the two spins' bands the same at every k-point. None of the orders that were searched is one."]}}